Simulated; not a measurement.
{"formula": "Cu4ZrS4", "space_group": "I-42m", "property": "elastic stiffness", "method": {"name": "r²SCAN, from the stresses under strains of about 1% with the atoms relaxed, at 0 K", "program": "dft", "known_error": "In our tests of r²SCAN on semiconductors and insulators without moments, the bulk modulus was typically 6% from the measured one (167 crystals), and the shear modulus 4%, mostly too high (57)."}, "notes": ["The constants are the independent ones, in Voigt's notation, with x along a and y in the plane of a and b.", "The first three moduli are a polycrystal's, as Hill's means of Reuss's and Voigt's bounds, and they give the sound speeds and the Debye temperature. The hydrostatic bulk modulus is a single crystal's, in the limit of zero pressure. The minimum conductivity is Cahill's estimate of what vibrations alone would carry in the same solid fully disordered, at high temperature, and isn't the crystal's.", "An elastically stable crystal can still have unstable vibrations.", "The remaining notes are on the crystal's structure and ground state.", "r²SCAN puts Cu's and Ag's filled d levels too high, so such a compound's gap is typically 0.6 to 1.1 eV too narrow, and can close."], "values": {"bulk_modulus_GPa": 80.3, "shear_modulus_GPa": 35.5, "young_modulus_GPa": 92.8, "poisson_ratio": 0.31, "elastically_stable": true, "elastic_constants_GPa": {"C11": 131, "C12": 50.7, "C13": 62.1, "C33": 111, "C44": 34.1, "C66": 46.9}, "density_g_per_cm3": 4.76, "hydrostatic_bulk_modulus_GPa": 80.3, "bulk_modulus_bounds_GPa": [80.3, 80.3], "shear_modulus_bounds_GPa": [34.8, 36.2], "universal_anisotropy_index": 0.21, "bulk_over_shear_modulus": 2.26, "young_moduli_along_x_y_z_GPa": [93.8, 93.8, 68.3], "linear_compressibilities_along_x_y_z_per_TPa": [3.91, 3.91, 4.64], "longitudinal_sound_speed_km_per_s": 5.18, "transverse_sound_speed_km_per_s": 2.73, "mean_sound_speed_km_per_s": 3.05, "debye_temperature_K": 345, "minimum_lattice_thermal_conductivity_W_per_m_K": 0.85}, "structure": {"cell": {"a": 5.545, "c": 10.742}, "sites": [["Cu", "4c", 0, 0.5, 0], ["Cu", "4e", 0, 0, 0.2608], ["Zr", "2a", 0, 0, 0], ["S", "8i", 0.2486, 0.2486, 0.3719]], "relaxed_in": "r²SCAN", "starting_structure": "a calculated one, made by putting other elements into a structure from the Materials Project or the Crystallography Open Database and relaxing it with the learned potential PET-OMat"}, "ground_state": {"method": "r²SCAN", "program": "dft", "energy_above_hull_meV_per_atom": 59, "magnetic_order": "none"}, "run_times": {"this_property": ["r²SCAN relaxation in a fixed cell for the elastic constants, 5 runs (9 atoms, 147 k-points): from 12 s (1 step) to 3.6 min (5 steps) on 4 vCPUs, summing to 6.1 min."]}}